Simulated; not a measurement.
{"formula": "CaAl2Cl8", "space_group": "I4_1/acd", "property": "phonon spectrum", "method": {"name": "harmonic phonons by finite displacements in r²SCAN+rVV10", "program": "Our DFT code for the forces and phonopy 4.13 for the interpolation, with our own scripts for the force constants and sums", "known_error": "In our tests of r²SCAN, 11 of 136 crystals with a measured structure had an imaginary mode, and in 7 crystals whose lowest mode was at 20i to 73i cm⁻¹, VASP's lay within 9 cm⁻¹ of it."}, "notes": ["The force constants are from frozen waves at 3 distinct wavevectors, on a superlattice that is at least 15 Å across.", "The LO–TO splitting is from Born charges and ε∞ found by perturbation theory in our DFT code with r²SCAN.", "The zone's boundary is listed only where a wave doubles the cell.", "The dispersion's lines are in the reciprocal axes of the conventional cell, and run from Γ up to the wave that doubles the primitive cell. A point with * is interpolated, which is least sure for the lowest branches, and can make a real mode imaginary. At ζ = 0 the longitudinal modes have their shift for that direction. Only the lowest and the highest modes are listed, and … stands for the rest.", "A negative frequency is an imaginary one.", "Wavevectors q are in the reciprocal axes of the conventional cell.", "The remaining notes are on the crystal's structure and ground state.", "A real form can lie above another if it is made at high pressure or temperature. DFT can also misrank two forms, as r²SCAN puts rutile above anatase, and hcp Co above bcc.", "The gap of a halide in r²SCAN+rVV10 is typically 25 to 35% too narrow, by our tests."], "caution": "Some of these results are doubtful; see the notes after them.", "values": {"has_imaginary_modes": true, "most_imaginary_frequency_cm-1": -13, "most_imaginary_at": "q = (0, 0, 1)", "highest_frequency_cm-1": 556, "optical_frequencies_at_gamma_cm-1": [15, 15, 23, 26, 26, 33, 34, 34, 36, 40, 40, 41, 47, 47, 48, 50, 50, 54, 54, 58, 60, 60, 61, 64, 64, 68, 69, 69, 71, 74, 79, 79, 84, 85, 85, 85, 87, 89, 96, 98, 99, 100, 101, 106, 106, 107, 108, 110, 110, 112, 120, 127, 127, 127, 130, 130, 130, 134, 134, 137, 146, 150, 150, 158, 158, 164, 164, 167, 167, 167, 168, 172, 172, 172, 175, 182, 186, 194, 199, 200, 203, 203, 205, 207, 207, 208, 220, 220, 225, 225, 226, 228, 228, 240, 240, 243, 243, 351, 352, 353, 353, 353, 355, 355, 356, 472, 476, 478, 478, 481, 481, 482, 483, 485, 488, 488, 492, 493, 499, 507, 507, 520, 520, 527, 531, 531, 539, 543, 556], "frequencies_at_zone_boundary_cm-1": {"q = (0, 0, 1)": [-13, -13, 13, 13, 29, 29, 32, 32, 44, 44, 44, 44, 46, 46, 48, 48, 52, 52, 54, 54, 58, 58, 58, 58, 60, 60, 62, 62, 66, 66, 74, 74, 75, 75, 77, 77, 77, 77, 84, 84, 86, 86, 96, 96, 100, 100, 101, 101, 104, 104, 106, 106, 118, 118, 124, 124, 130, 130, 134, 134, 146, 146, 151, 151, 154, 154, 160, 160, 160, 160, 166, 166, 168, 168, 172, 172, 179, 179, 180, 180, 197, 197, 198, 198, 200, 200, 208, 208, 220, 220, 222, 222, 226, 226, 230, 230, 237, 237, 246, 246, 352, 352, 352, 352, 355, 355, 356, 356, 476, 476, 479, 479, 485, 485, 485, 485, 487, 487, 493, 493, 500, 500, 511, 511, 519, 519, 528, 528, 536, 536, 550, 550], "q = (1/2, 1/2, 0)": [15, 15, 19, 19, 24, 24, 26, 26, 30, 30, 39, 39, 44, 44, 50, 50, 54, 54, 55, 55, 58, 58, 59, 59, 64, 64, 67, 67, 72, 72, 72, 72, 75, 75, 76, 76, 78, 78, 80, 80, 86, 86, 93, 93, 98, 98, 99, 99, 109, 109, 114, 114, 120, 120, 121, 121, 121, 121, 123, 123, 152, 152, 152, 152, 153, 153, 155, 155, 166, 166, 168, 168, 168, 168, 169, 169, 180, 180, 183, 183, 186, 186, 187, 187, 208, 208, 211, 211, 219, 219, 219, 219, 231, 231, 232, 232, 242, 242, 246, 246, 352, 352, 353, 353, 354, 354, 355, 355, 475, 475, 479, 479, 480, 480, 487, 487, 488, 488, 494, 494, 499, 499, 503, 503, 529, 529, 530, 530, 543, 543, 544, 544]}, "dispersion_cm-1": {"(ζ, 0, 0)": {"ζ = 0": [0, 0, 0, 15, 16, 23, 26, 26, 33, 34, 34, 36, 40, 41, 41, 47, 47, 47, 51, 51, "…", 531, 531, 539, 543, 544, 556], "ζ = 1/2*": [-2, 3, 23, 25, 28, 31, 31, 32, 36, 36, 37, 38, 38, 44, 45, "…", 534, 535, 545, 547, 549], "ζ = 1": [-13, -13, 13, 13, 29, 29, 32, 32, 44, 44, 44, 44, 46, 46, 48, 48, 52, 52, 54, 54, 58, 58, 58, 58, 60, 60, 62, 62, 66, 66, "…", 511, 511, 519, 519, 528, 528, 536, 536, 550, 550]}, "(ζ, ζ, 0)": {"ζ = 0": [0, 0, 0, 15, 16, 23, 26, 26, 33, 34, 34, 36, 40, 41, 41, 47, 47, 47, 51, 51, "…", 531, 531, 539, 543, 544, 556], "ζ = 1/4*": [9, 13, 15, 23, 24, 25, 27, 29, 30, 31, 37, 38, 41, 42, 44, "…", 534, 539, 542, 544, 552], "ζ = 1/2": [15, 15, 19, 19, 24, 24, 26, 26, 30, 30, 39, 39, 44, 44, 50, 50, 54, 54, 55, 55, 58, 58, 59, 59, 64, 64, 67, 67, 72, 72, "…", 503, 503, 529, 529, 530, 530, 543, 543, 544, 544]}, "(0, 0, ζ)": {"ζ = 0": [0, 0, 0, 15, 15, 23, 26, 26, 33, 34, 34, 36, 40, 40, 47, 47, 47, 51, 51, 52, 54, 54, 58, 60, 60, "…", 531, 531, 534, 539, 543, 556], "ζ = 1/2*": [10, 10, 13, 13, 22, 22, 27, 33, 33, 35, 38, 40, 44, 44, 46, 46, 52, 54, 54, 54, 56, 56, 59, "…", 530, 530, 534, 538, 546, 554], "ζ = 1": [-13, -13, 13, 13, 29, 29, 32, 32, 44, 44, 44, 44, 46, 46, 48, 48, 52, 52, 54, 54, 58, 58, 58, 58, 60, 60, 62, 62, 66, 66, "…", 511, 511, 519, 519, 528, 528, 536, 536, 550, 550]}}, "density_of_states": {"bin_width_cm-1": 40, "percent_of_modes": [8, 19, 14, 10, 12, 10, 2, 0, 6, 0, 0, 3, 9, 6], "percent_imaginary": 0.2}, "mean_frequency_cm-1": null, "zero_point_energy_meV_per_atom": null, "vibrational_entropy_J_per_K_mol_atoms": null, "isochoric_heat_capacity_J_per_K_mol_atoms": null}, "structure": {"origin_choice": 2, "cell": {"a": 11.279, "c": 19.433}, "sites": [["Ca", "8a", 0, 0.25, 0.375], ["Al", "16e", 0.0248, 0, 0.25], ["Cl", "32g", 0.0866, 0.0288, 0.8386], ["Cl", "32g", 0.0913, 0.1228, 0.0066]], "relaxed_in": "r²SCAN+rVV10", "starting_structure": "a calculated one from the Materials Project"}, "ground_state": {"method": "r²SCAN+rVV10", "program": "our DFT code", "energy_above_hull_meV_per_atom": 9, "magnetic_order": "none"}, "notes_on_the_results": {"notes": ["There are imaginary modes at 1 of the 3 wavevectors that were calculated. The lowest calculated mode is 13i cm⁻¹ at the zone-boundary point q = (0, 0, 1). It has 90% of its kinetic energy on Cl. Cl moves furthest. So the crystal would probably distort at 0 K, unless zero-point motion prevents it. Heat can make such a structure stable, which harmonic phonons can't show.", "The optical frequencies at Γ are without the shift of the longitudinal modes, which takes none above the highest.", "The sums over the modes don't count as values, since they need every mode to be real. With every imaginary mode, which is 0.2% of all, taken as a real one of the same size, the sums over the zone give a mean frequency of 203 cm⁻¹, a zero-point energy of 37.8 meV per atom, and at 298 K an entropy of 36.0 and a heat capacity of 22.3 J/(K·mol of atoms). The lowest gap in the spectrum runs from 247 to 351 cm⁻¹.", "The remaining notes are on the crystal's structure and ground state.", "Another structure of this formula, one built by analogy with a form of SrAl₂Cl₈, in space group P2/c, lies 7 meV per atom below the crystal."]}, "run_times": {"this_property": ["Our DFT code, r²SCAN+rVV10 single point (44 atoms, 2×2×2 k-mesh): 32 s on 4 vCPUs (AMD EPYC).", "Our DFT code, r²SCAN+rVV10 single point, 44 runs: from 12 s (44 atoms, 2×2×2 k-mesh) to 34 s (88 atoms, 4 k-points) on 16 vCPUs, summing to 16 min.", "Our DFT code, r²SCAN DFPT permittivity and Born charges with their ground state (44 atoms, 2×2×2 k-mesh, further k-points of its own for the field's response): 37 s on 16 vCPUs (AMD EPYC).", "phonopy, phonon spectrum and thermal properties from given force constants (44 atoms): 16 s on 4 vCPUs (Intel Xeon).", "phonopy, phonon density of states from given force constants (44 atoms): 2 s on 4 vCPUs (Intel Xeon).", "phonopy, phonon dispersion from given force constants (44 atoms): 2 s on 4 vCPUs (Intel Xeon).", "Together these used 4.5 vCPU-hours."]}}